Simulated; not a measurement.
{"formula": "CBr3F", "space_group": "Pnma", "property": "band gap", "method": {"name": "HSE06, without phonons or spin–orbit coupling, but for the values that name the coupling", "program": "dft", "known_error": "In our tests on crystals of molecules or rare-gas atoms, HSE06's gap was 2 to 4.6 eV narrower than our G₀W₀'s and 3.8 narrower than one measured band gap, though 0.3 above one edge of absorption."}, "notes": ["Coordinates of k are in the reciprocal axes of the conventional cell."], "structure": {"cell": {"a": 8.381, "b": 9.61, "c": 6.27}, "sites": [["C", "4c", 0.065, 0.25, 0.1058], ["Br", "4c", 0.2094, 0.25, 0.8631], ["Br", "8d", 0.0946, 0.0831, 0.2756], ["F", "4c", 0.4156, 0.25, 0.4695]], "relaxed_in": "r²SCAN+rVV10", "starting_structure": "a calculated one from the Materials Project"}, "values": {"band_gap_eV": 4.64, "gap_type": "direct", "valence_top_at": "Γ", "conduction_bottom_at": "Γ", "least_direct_gap_eV": 4.64, "band_gap_with_spin_orbit_eV": 4.61}, "ground_state": {"method": "r²SCAN+rVV10", "program": "dft", "energy_above_hull_meV_per_atom": 198, "band_gap_eV": 3.58, "magnetic_order": "none"}, "notes_on_the_results": {"notes": ["The valence bands are as high at a point near k = (0, 0, 0.2), to within 0.01 eV.", "The gap with spin–orbit coupling is HSE06's, less the 0.03 eV that the coupling takes from the gap in r²SCAN on this structure."]}, "run_times": {"this_property": ["HSE06 single point with band energies (20 atoms, 12 k-points, bands at 9 k-points): 29 s on 16 vCPUs (Intel Xeon).", "r²SCAN single point, 2 runs (20 atoms): 13 s (24 k-points) and 23 s (72 k-points) on 4 vCPUs (Intel Xeon).", "r²SCAN single point with band energies, 2 runs (20 atoms, 24 k-points): 10 s (bands at 32 k-points) and 13 s (bands at 57 k-points) on 16 vCPUs (Intel Xeon).", "r²SCAN+SOC single point with band energies (20 atoms, 24 k-points, with a search for the band edges over many further k-points): 26 s on 16 vCPUs (Intel Xeon).", "Together these used 23 vCPU-minutes.", "Of these, the runs added for a study of the band edges with spin–orbit coupling (methods run: r²SCAN, r²SCAN+SOC) used 15 vCPU-minutes.", "A calculation may also rest on runs that weren't added for it."]}}